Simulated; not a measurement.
{"formula": "K2VBr6", "space_group": "C2/m", "property": "magnetic ordering temperature, exchange couplings and magnons", "method": {"name": "r²SCAN+U+rVV10 (U = 1 eV on V) fit to collinear orders' energies, with a classical Monte Carlo", "program": "The DFT code and UppASD 6.0.2", "known_error": "On oxides and fluorides with a U it was mostly too low, and came within a quarter of the measured ordering temperature for 7 of 9 in our first test but only 1 of 11 in a second, where it gave 0.1 to 2 times the measured one, and it was far too high for a ferromagnetic iodide."}, "notes": ["These values belong to the calculated collinear order, which may well not be the real one, and another order would have others.", "The couplings are from the energies of collinear orders, with the relaxed crystal held. 14 runs were made, in cells of up to 36 atoms. The k-meshes have 20 to 40 points.", "The model leaves out anisotropy, which can hold a collinear order against a small gain.", "The Curie–Weiss temperature is much rougher than an ordering temperature, and can have the wrong sign where couplings compete.", "A coupling's neighbours are the number of such pairs that an atom of its first site has, on average.", "With the same couplings, quantum spins S would have mean-field and Curie–Weiss temperatures (S + 1)/S times as large as these classical ones.", "With a U the couplings and magnons may still be too strong. Classical spins order too low, which can hide that in the temperature.", "The remaining notes are on the crystal's structure and ground state.", "In our tests on five chlorides and bromides, the gap in r²SCAN with a U was up to 1.5 eV too narrow.", "r²SCAN+U+rVV10 can choose the wrong magnetic order, or give one to a crystal that really has none.", "A U can give moments to a compound with one d electron that really has none, as it does the metal SrVO₃, and VO₂, whose ions really pair.", "With a U, an order of the d orbitals can distort a crystal far more than it really does."], "caution": "Some of these results are doubtful; see the notes after them.", "values": {"curie_temperature_K": null, "mean_field_temperature_K": null, "curie_weiss_temperature_K": 2.3, "model_keeps_the_order": false, "magnon_bandwidth_meV": null, "mean_spins_with_what_they_induce_μB": {"V": 1.0}, "chief_couplings": [{"pair": "V–V", "distance_Å": 7.33, "neighbours": 4, "J_meV": 0.17}, {"pair": "V–V", "distance_Å": 7.35, "neighbours": 4, "J_meV": -0.02}]}, "structure": {"cell": {"a": 9.846, "b": 10.851, "c": 6.974, "beta": 134.63}, "sites": [["K", "4h", 0, 0.2495, 0.5], ["V", "2a", 0, 0, 0], ["Br", "4g", 0, 0.2325, 0], ["Br", "4i", 0.1994, 0, 0.9061], ["Br", "4i", 0.2913, 0, 0.4875]], "relaxed_in": "r²SCAN+U+rVV10 (U = 1 eV on V)", "starting_structure": "a calculated one, made by putting other elements into a structure from the Materials Project or the Crystallography Open Database and relaxing it with the learned potential PET-OMat"}, "ground_state": {"method": "r²SCAN+U+rVV10", "program": "dft", "energy_above_hull_meV_per_atom": 3, "magnetic_order": "ferromagnetic", "kind_of_order_is_decided_in_this_method": false}, "notes_on_the_results": {"notes": ["They are fitted to E = −Σ J e·e over pairs of unit vectors, so a positive J favours parallel spins. There are 4 couplings, out to 7.4 Å, which take in those of longer bonds. Of the couplings, 2 are too small to tell from none, and taken as none. The fit misses the energies by 0.02 meV per spin, where those energies span 0.78 meV per spin. So large a misfit could hide weak couplings that matter, so the results are rough. One of the orders lies 0.09 meV per spin below the calculated order.", "All of one atom's couplings add up to: V +0.59 meV.", "Cooled in UppASD, the model ends in another collinear order, 0.10 meV per spin below this order. That gain is 24.2% of the cooled state's energy. In that state the V–V pairs at 7.35 Å that are parallel in this order have a mean cosine of −1.00.", "In a classical Monte Carlo (UppASD) the cooled state orders at 2.1 K, against 3.0 K in mean field. Since that state isn't the collinear order that was calculated, neither of its temperatures is given as a value.", "The remaining notes are on the crystal's structure and ground state.", "The magnetic order is undecided, since the lowest states are too close to rank with confidence.", "The gap depends on the order: in r²SCAN+U+rVV10 and on the same k-points, another state, with opposed spins and no net moment, has a gap that is 0.22 eV wider."]}, "run_times": {"this_property": ["r²SCAN+U+rVV10 single point, 14 runs (spin-polarised): from 11 s (18 atoms, 36 k-points) to 44 s (36 atoms, 20 k-points) on 16 vCPUs (Intel Xeon), summing to 5.8 min.", "UppASD, classical Heisenberg Monte Carlo temperature scan with the model's ground state (1 spin and 4 couplings per cell, supercells of some thousands of spins): 28 s on 16 vCPUs (AMD EPYC).", "Together these used 99 vCPU-minutes."]}}